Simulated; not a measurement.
{"series": "Guests in W, on the host's site", "what_changes": "the guest", "about": "These values are gathered from the members' own records, and the series may have further members that aren't given here. A pair of members is compared in the methods that have both. The methods disagree on it if two put it in opposite orders, each by more than any stated margin, and it's otherwise too close to tell if one is within that margin. Signs are counted likewise. A percentage is null where the mean size is within the margin. Agreement between methods doesn't show that they're right.", "quantities": [{"quantity": "the solution energy from the guest's element, with the replaced atom going to its own pure element, in eV", "methods_and_checks": ["Calculated in the DFT code at 0 K, at r²SCAN's structures, which began from a learned potential's search. The other methods are single points. These solution energies haven't been checked against measurements."], "members": [{"member": "Li", "r²SCAN": 1.57, "PBEsol": 1.42, "RPBE": 1.37, "optB86b-vdW": 1.35}, {"member": "Be", "r²SCAN": 1.13, "PBEsol": 1.06, "RPBE": 1.01, "optB86b-vdW": 1.06}, {"member": "Na", "r²SCAN": 3.81, "PBEsol": 3.69, "RPBE": 3.75, "optB86b-vdW": 3.5}, {"member": "Al", "r²SCAN": -0.05, "PBEsol": 0.01, "RPBE": 0.01, "optB86b-vdW": 0.02}, {"member": "Si", "r²SCAN": 0.43, "PBEsol": 0.21, "RPBE": 0.44, "optB86b-vdW": 0.43}, {"member": "K", "r²SCAN": 7.89, "PBEsol": 7.11, "RPBE": 7.7, "optB86b-vdW": 6.87}, {"member": "Ca", "r²SCAN": 3.56, "PBEsol": 3.09, "RPBE": 3.42, "optB86b-vdW": 2.89}, {"member": "Sc", "r²SCAN": 0.23, "PBEsol": 0.05, "RPBE": 0.23, "optB86b-vdW": -0.03}, {"member": "Ti", "r²SCAN": -0.81, "PBEsol": -0.87, "RPBE": -0.75, "optB86b-vdW": -0.88}, {"member": "Fe", "r²SCAN": 0.76, "PBEsol": 0.77, "RPBE": 0.67, "optB86b-vdW": 0.73}, {"member": "Co", "r²SCAN": 0.95, "PBEsol": 1.12, "RPBE": 1.0, "optB86b-vdW": 1.08}, {"member": "Ni", "r²SCAN": 1.26, "PBEsol": 1.1, "RPBE": 1.05, "optB86b-vdW": 1.05}, {"member": "Cu", "r²SCAN": 1.52, "PBEsol": 1.43, "RPBE": 1.4, "optB86b-vdW": 1.4}, {"member": "Y", "r²SCAN": 2.33, "PBEsol": 1.89, "RPBE": 2.13, "optB86b-vdW": 1.78}, {"member": "Mo", "r²SCAN": 0.0, "PBEsol": -0.01, "RPBE": -0.01, "optB86b-vdW": -0.01}, {"member": "Ru", "r²SCAN": 0.87, "PBEsol": 0.86, "RPBE": 0.81, "optB86b-vdW": 0.84}, {"member": "Rh", "r²SCAN": 0.99, "PBEsol": 0.89, "RPBE": 0.87, "optB86b-vdW": 0.86}, {"member": "Ag", "r²SCAN": 2.6, "PBEsol": 2.33, "RPBE": 2.46, "optB86b-vdW": 2.33}, {"member": "Cd", "r²SCAN": 2.38, "PBEsol": 2.24, "RPBE": 2.42, "optB86b-vdW": 2.25}, {"member": "Sb", "r²SCAN": 2.09, "PBEsol": 1.9, "RPBE": 2.13, "optB86b-vdW": 2.08}, {"member": "La", "note": "Its own record lists a doubt.", "r²SCAN": 4.51, "PBEsol": 3.72, "RPBE": 4.17, "optB86b-vdW": 3.73}, {"member": "Hf", "r²SCAN": -0.15, "PBEsol": -0.24, "RPBE": -0.1, "optB86b-vdW": -0.27}, {"member": "Os", "r²SCAN": 0.76, "PBEsol": 0.81, "RPBE": 0.75, "optB86b-vdW": 0.79}, {"member": "Ir", "r²SCAN": 0.81, "PBEsol": 0.8, "RPBE": 0.75, "optB86b-vdW": 0.76}, {"member": "Bi", "r²SCAN": 3.94, "PBEsol": 3.63, "RPBE": 3.88, "optB86b-vdW": 3.75}], "agreement": {"margin": 0.05, "PBEsol against r²SCAN": {"on_each_member's_sign": {"agree": 22, "disagree": 0, "too_close_to_tell": 3}, "on_each_pair's_order": {"agree": 284, "disagree": 2, "too_close_to_tell": 14}, "mean_difference": -0.175, "mean_absolute_difference_as_percent_of_the_mean_size": 10.9, "mean_absolute_difference_in_changes_between_members_as_percent_of_their_mean_size": 12.4}, "RPBE against r²SCAN": {"on_each_member's_sign": {"agree": 23, "disagree": 0, "too_close_to_tell": 2}, "on_each_pair's_order": {"agree": 288, "disagree": 0, "too_close_to_tell": 12}, "mean_difference": -0.0728, "mean_absolute_difference_as_percent_of_the_mean_size": 5.4, "mean_absolute_difference_in_changes_between_members_as_percent_of_their_mean_size": 6.0}, "optB86b-vdW against r²SCAN": {"on_each_member's_sign": {"agree": 22, "disagree": 0, "too_close_to_tell": 3}, "on_each_pair's_order": {"agree": 284, "disagree": 1, "too_close_to_tell": 15}, "mean_difference": -0.201, "mean_absolute_difference_as_percent_of_the_mean_size": 12.1, "mean_absolute_difference_in_changes_between_members_as_percent_of_their_mean_size": 14.4}}}, {"quantity": "the migration barrier of the guest and a vacancy as a pair, along the easiest direction, in eV", "methods_and_checks": ["Calculated in the DFT code at 0 K, at r²SCAN's structures, which began from a learned potential's search. The other methods are single points. In metals, solutes' activation energies by vacancies were on average 6% off the measured ones, and their differences 74%. That misses our mark for the differences."], "members": [{"member": "Li", "r²SCAN": 1.87, "PBEsol": 1.74, "RPBE": 1.65, "optB86b-vdW": 1.71}, {"member": "Be", "r²SCAN": 1.89, "PBEsol": 1.74, "RPBE": 1.67, "optB86b-vdW": 1.7}, {"member": "Na", "r²SCAN": 1.85, "PBEsol": 1.74, "RPBE": 1.65, "optB86b-vdW": 1.71}, {"member": "Al", "r²SCAN": 2.12, "PBEsol": 1.96, "RPBE": 1.88, "optB86b-vdW": 1.93}, {"member": "Si", "r²SCAN": 2.02, "PBEsol": 1.85, "RPBE": 1.79, "optB86b-vdW": 1.82}, {"member": "K", "r²SCAN": 2.53, "PBEsol": 2.33, "RPBE": 2.25, "optB86b-vdW": 2.25}, {"member": "Ca", "r²SCAN": 2.04, "PBEsol": 1.93, "RPBE": 1.84, "optB86b-vdW": 1.88}, {"member": "Sc", "r²SCAN": 1.89, "PBEsol": 1.77, "RPBE": 1.68, "optB86b-vdW": 1.73}, {"member": "Ti", "r²SCAN": 1.93, "PBEsol": 1.84, "RPBE": 1.72, "optB86b-vdW": 1.81}, {"member": "Fe", "r²SCAN": 1.87, "PBEsol": 1.61, "RPBE": 1.6, "optB86b-vdW": 1.6}, {"member": "Co", "r²SCAN": 1.84, "PBEsol": 1.64, "RPBE": 1.59, "optB86b-vdW": 1.61}, {"member": "Ni", "r²SCAN": 1.76, "PBEsol": 1.61, "RPBE": 1.57, "optB86b-vdW": 1.59}, {"member": "Cu", "r²SCAN": 1.94, "PBEsol": 1.79, "RPBE": 1.75, "optB86b-vdW": 1.77}, {"member": "Y", "r²SCAN": 2.12, "PBEsol": 1.98, "RPBE": 1.89, "optB86b-vdW": 1.93}, {"member": "Mo", "r²SCAN": 1.87, "PBEsol": 1.74, "RPBE": 1.65, "optB86b-vdW": 1.71}, {"member": "Ru", "r²SCAN": 1.79, "PBEsol": 1.67, "RPBE": 1.6, "optB86b-vdW": 1.64}, {"member": "Rh", "r²SCAN": 1.85, "PBEsol": 1.7, "RPBE": 1.64, "optB86b-vdW": 1.67}, {"member": "Ag", "r²SCAN": 1.97, "PBEsol": 1.81, "RPBE": 1.73, "optB86b-vdW": 1.76}, {"member": "Cd", "r²SCAN": 2.09, "PBEsol": 1.95, "RPBE": 1.87, "optB86b-vdW": 1.91}, {"member": "Sb", "r²SCAN": 2.55, "PBEsol": 2.36, "RPBE": 2.29, "optB86b-vdW": 2.31}, {"member": "La", "note": "Its own record lists a doubt.", "r²SCAN": 3.07, "PBEsol": 2.71, "RPBE": 2.7, "optB86b-vdW": 2.64}, {"member": "Hf", "r²SCAN": 1.91, "PBEsol": 1.79, "RPBE": 1.7, "optB86b-vdW": 1.75}, {"member": "W (the host's own)", "r²SCAN": 1.9, "PBEsol": 1.77, "RPBE": 1.68, "optB86b-vdW": 1.73}, {"member": "Os", "r²SCAN": 1.77, "PBEsol": 1.63, "RPBE": 1.56, "optB86b-vdW": 1.6}, {"member": "Ir", "r²SCAN": 1.82, "PBEsol": 1.67, "RPBE": 1.61, "optB86b-vdW": 1.64}, {"member": "Bi", "r²SCAN": 2.66, "PBEsol": 2.47, "RPBE": 2.4, "optB86b-vdW": 2.42}], "agreement": {"margin": 0.05, "PBEsol against r²SCAN": {"on_each_member's_sign": {"agree": 26, "disagree": 0}, "on_each_pair's_order": {"agree": 238, "disagree": 1, "too_close_to_tell": 86}, "mean_difference": -0.158, "mean_absolute_difference_as_percent_of_the_mean_size": 7.8, "mean_absolute_difference_in_changes_between_members_as_percent_of_their_mean_size": 17.3}, "RPBE against r²SCAN": {"on_each_member's_sign": {"agree": 26, "disagree": 0}, "on_each_pair's_order": {"agree": 237, "disagree": 0, "too_close_to_tell": 88}, "mean_difference": -0.229, "mean_absolute_difference_as_percent_of_the_mean_size": 11.3, "mean_absolute_difference_in_changes_between_members_as_percent_of_their_mean_size": 12.2}, "optB86b-vdW against r²SCAN": {"on_each_member's_sign": {"agree": 26, "disagree": 0}, "on_each_pair's_order": {"agree": 236, "disagree": 0, "too_close_to_tell": 89}, "mean_difference": -0.196, "mean_absolute_difference_as_percent_of_the_mean_size": 9.6, "mean_absolute_difference_in_changes_between_members_as_percent_of_their_mean_size": 19.2}}}, {"quantity": "the activation energy with equilibrium vacancies, in eV", "methods_and_checks": ["Calculated in the DFT code at 0 K, at r²SCAN's structures, which began from a learned potential's search. The other methods are single points. In metals, solutes' activation energies by vacancies were on average 6% off the measured ones, and their differences 74%. That misses our mark for the differences."], "members": [{"member": "Li", "r²SCAN": 5.45, "PBEsol": 5.19, "RPBE": 4.9, "optB86b-vdW": 5.03}, {"member": "Be", "r²SCAN": 5.41, "PBEsol": 5.14, "RPBE": 4.87, "optB86b-vdW": 4.97}, {"member": "Na", "r²SCAN": 5.15, "PBEsol": 4.89, "RPBE": 4.6, "optB86b-vdW": 4.74}, {"member": "Al", "r²SCAN": 5.49, "PBEsol": 5.19, "RPBE": 4.91, "optB86b-vdW": 5.02}, {"member": "Si", "r²SCAN": 5.23, "PBEsol": 4.98, "RPBE": 4.69, "optB86b-vdW": 4.81}, {"member": "K", "r²SCAN": 4.72, "PBEsol": 4.63, "RPBE": 4.25, "optB86b-vdW": 4.48}, {"member": "Ca", "r²SCAN": 5.05, "PBEsol": 4.85, "RPBE": 4.52, "optB86b-vdW": 4.7}, {"member": "Sc", "r²SCAN": 5.4, "PBEsol": 5.15, "RPBE": 4.84, "optB86b-vdW": 4.99}, {"member": "Ti", "r²SCAN": 5.62, "PBEsol": 5.33, "RPBE": 5.03, "optB86b-vdW": 5.17}, {"member": "Fe", "r²SCAN": 5.4, "PBEsol": 4.97, "RPBE": 4.78, "optB86b-vdW": 4.83}, {"member": "Co", "r²SCAN": 5.3, "PBEsol": 4.85, "RPBE": 4.66, "optB86b-vdW": 4.7}, {"member": "Ni", "r²SCAN": 5.1, "PBEsol": 4.78, "RPBE": 4.57, "optB86b-vdW": 4.65}, {"member": "Cu", "r²SCAN": 5.3, "PBEsol": 4.99, "RPBE": 4.75, "optB86b-vdW": 4.85}, {"member": "Y", "r²SCAN": 5.07, "PBEsol": 4.86, "RPBE": 4.55, "optB86b-vdW": 4.7}, {"member": "Mo", "r²SCAN": 5.46, "PBEsol": 5.14, "RPBE": 4.88, "optB86b-vdW": 4.96}, {"member": "Ru", "r²SCAN": 4.88, "PBEsol": 4.58, "RPBE": 4.35, "optB86b-vdW": 4.43}, {"member": "Rh", "r²SCAN": 4.82, "PBEsol": 4.5, "RPBE": 4.29, "optB86b-vdW": 4.37}, {"member": "Ag", "r²SCAN": 4.95, "PBEsol": 4.64, "RPBE": 4.38, "optB86b-vdW": 4.48}, {"member": "Cd", "r²SCAN": 4.99, "PBEsol": 4.72, "RPBE": 4.45, "optB86b-vdW": 4.56}, {"member": "Sb", "r²SCAN": 5.09, "PBEsol": 4.84, "RPBE": 4.55, "optB86b-vdW": 4.66}, {"member": "La", "note": "Its own record lists a doubt.", "r²SCAN": 4.86, "PBEsol": 4.72, "RPBE": 4.34, "optB86b-vdW": 4.53}, {"member": "Hf", "r²SCAN": 5.41, "PBEsol": 5.13, "RPBE": 4.84, "optB86b-vdW": 4.97}, {"member": "W (the host's own)", "r²SCAN": 5.51, "PBEsol": 5.18, "RPBE": 4.92, "optB86b-vdW": 5.01}, {"member": "Os", "r²SCAN": 4.85, "PBEsol": 4.55, "RPBE": 4.32, "optB86b-vdW": 4.39}, {"member": "Ir", "r²SCAN": 4.67, "PBEsol": 4.36, "RPBE": 4.15, "optB86b-vdW": 4.22}, {"member": "Bi", "r²SCAN": 4.83, "PBEsol": 4.59, "RPBE": 4.32, "optB86b-vdW": 4.42}], "agreement": {"margin": 0.05, "PBEsol against r²SCAN": {"on_each_member's_sign": {"agree": 26, "disagree": 0}, "on_each_pair's_order": {"agree": 263, "disagree": 4, "too_close_to_tell": 58}, "mean_difference": -0.279, "mean_absolute_difference_as_percent_of_the_mean_size": 5.4, "mean_absolute_difference_in_changes_between_members_as_percent_of_their_mean_size": 24.0}, "RPBE against r²SCAN": {"on_each_member's_sign": {"agree": 26, "disagree": 0}, "on_each_pair's_order": {"agree": 278, "disagree": 0, "too_close_to_tell": 47}, "mean_difference": -0.55, "mean_absolute_difference_as_percent_of_the_mean_size": 10.7, "mean_absolute_difference_in_changes_between_members_as_percent_of_their_mean_size": 12.2}, "optB86b-vdW against r²SCAN": {"on_each_member's_sign": {"agree": 26, "disagree": 0}, "on_each_pair's_order": {"agree": 261, "disagree": 4, "too_close_to_tell": 60}, "mean_difference": -0.437, "mean_absolute_difference_as_percent_of_the_mean_size": 8.5, "mean_absolute_difference_in_changes_between_members_as_percent_of_their_mean_size": 22.4}}}, {"quantity": "the binding energy of the lowest pair of the guest and a vacancy, positive where they attract, in eV", "methods_and_checks": ["Calculated in the DFT code at 0 K, at r²SCAN's structures, which began from a learned potential's search. The other methods are single points. In metals, solutes' activation energies by vacancies were on average 6% off the measured ones, and their differences 74%. That misses our mark for the differences."], "members": [{"member": "Li", "r²SCAN": 0.03, "PBEsol": -0.03, "RPBE": -0.01, "optB86b-vdW": -0.05}, {"member": "Be", "r²SCAN": 0.09, "PBEsol": 0.01, "RPBE": 0.04, "optB86b-vdW": 0.0}, {"member": "Na", "r²SCAN": 0.31, "PBEsol": 0.27, "RPBE": 0.29, "optB86b-vdW": 0.24}, {"member": "Al", "r²SCAN": 0.24, "PBEsol": 0.18, "RPBE": 0.22, "optB86b-vdW": 0.18}, {"member": "Si", "r²SCAN": 0.4, "PBEsol": 0.28, "RPBE": 0.34, "optB86b-vdW": 0.28}, {"member": "K", "r²SCAN": 1.42, "PBEsol": 1.11, "RPBE": 1.24, "optB86b-vdW": 1.05}, {"member": "Ca", "r²SCAN": 0.6, "PBEsol": 0.49, "RPBE": 0.55, "optB86b-vdW": 0.45}, {"member": "Sc", "r²SCAN": 0.1, "PBEsol": 0.04, "RPBE": 0.09, "optB86b-vdW": 0.02}, {"member": "Ti", "r²SCAN": -0.08, "PBEsol": -0.08, "RPBE": -0.08, "optB86b-vdW": -0.08}, {"member": "Fe", "r²SCAN": 0.08, "PBEsol": 0.05, "RPBE": 0.06, "optB86b-vdW": 0.04}, {"member": "Co", "r²SCAN": 0.14, "PBEsol": 0.21, "RPBE": 0.18, "optB86b-vdW": 0.19}, {"member": "Ni", "r²SCAN": 0.27, "PBEsol": 0.24, "RPBE": 0.25, "optB86b-vdW": 0.22}, {"member": "Cu", "r²SCAN": 0.26, "PBEsol": 0.22, "RPBE": 0.24, "optB86b-vdW": 0.2}, {"member": "Y", "r²SCAN": 0.65, "PBEsol": 0.54, "RPBE": 0.59, "optB86b-vdW": 0.51}, {"member": "Mo", "r²SCAN": 0.02, "PBEsol": 0.02, "RPBE": 0.02, "optB86b-vdW": 0.02}, {"member": "Ru", "r²SCAN": 0.52, "PBEsol": 0.5, "RPBE": 0.48, "optB86b-vdW": 0.49}, {"member": "Rh", "r²SCAN": 0.64, "PBEsol": 0.61, "RPBE": 0.59, "optB86b-vdW": 0.58}, {"member": "Ag", "r²SCAN": 0.62, "PBEsol": 0.59, "RPBE": 0.59, "optB86b-vdW": 0.56}, {"member": "Cd", "r²SCAN": 0.7, "PBEsol": 0.64, "RPBE": 0.67, "optB86b-vdW": 0.62}, {"member": "Sb", "r²SCAN": 1.07, "PBEsol": 0.93, "RPBE": 0.98, "optB86b-vdW": 0.92}, {"member": "La", "note": "Its own record lists a doubt.", "r²SCAN": 1.82, "PBEsol": 1.4, "RPBE": 1.61, "optB86b-vdW": 1.39}, {"member": "Hf", "r²SCAN": 0.11, "PBEsol": 0.07, "RPBE": 0.11, "optB86b-vdW": 0.06}, {"member": "Os", "r²SCAN": 0.52, "PBEsol": 0.5, "RPBE": 0.48, "optB86b-vdW": 0.49}, {"member": "Ir", "r²SCAN": 0.76, "PBEsol": 0.72, "RPBE": 0.7, "optB86b-vdW": 0.7}, {"member": "Bi", "r²SCAN": 1.44, "PBEsol": 1.29, "RPBE": 1.33, "optB86b-vdW": 1.27}], "agreement": {"margin": 0.05, "PBEsol against r²SCAN": {"on_each_member's_sign": {"agree": 20, "disagree": 0, "too_close_to_tell": 5}, "on_each_pair's_order": {"agree": 258, "disagree": 0, "too_close_to_tell": 42}, "mean_difference": -0.0772, "mean_absolute_difference_as_percent_of_the_mean_size": 16.1, "mean_absolute_difference_in_changes_between_members_as_percent_of_their_mean_size": 17.8}, "RPBE against r²SCAN": {"on_each_member's_sign": {"agree": 22, "disagree": 0, "too_close_to_tell": 3}, "on_each_pair's_order": {"agree": 269, "disagree": 0, "too_close_to_tell": 31}, "mean_difference": -0.0468, "mean_absolute_difference_as_percent_of_the_mean_size": 9.7, "mean_absolute_difference_in_changes_between_members_as_percent_of_their_mean_size": 10.3}, "optB86b-vdW against r²SCAN": {"on_each_member's_sign": {"agree": 20, "disagree": 0, "too_close_to_tell": 5}, "on_each_pair's_order": {"agree": 259, "disagree": 0, "too_close_to_tell": 41}, "mean_difference": -0.0952, "mean_absolute_difference_as_percent_of_the_mean_size": 19.2, "mean_absolute_difference_in_changes_between_members_as_percent_of_their_mean_size": 18.9}}}]}